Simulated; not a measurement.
{"formula": "Zr2FePt9", "space_group": "P4/mmm", "property": "magnetocrystalline anisotropy and orbital moments", "method": {"name": "r²SCAN with spin–orbit coupling, in the projected form, by second variation, summed by tetrahedra", "program": "dft", "known_error": "On 20 ferromagnetic metals in our tests, given their measured structures and orders, it had the measured easy direction for 16 and the anisotropy constant within a factor of two for 10, but another order can reverse its sign. r²SCAN has no unique form for spins that can tilt. On 60 random magnets with small cells, in the DFT code but with smearing, older PAW data and coarser k-meshes, the spin–orbit part in its multicollinear form, which we trust less, differed from the projected form's by a median of 21%, and had the other sign for 6. In the projected form, second variation came within 10% of self-consistent runs for 56 of the 58 of those that had both."}, "notes": ["In the calculated order, spins are opposed in half of the Fe–Fe pairs at 3.98 Å and in all at 5.63 Å. The real crystal's pattern can be another.", "With so heavy an element, second variation can be a third off a self-consistent result.", "The anisotropy is for 0 K, and includes the dipolar energy. We haven't tested the orbital moments against measurements.", "An element's sites are numbered as they come in the structure.", "The remaining notes are on the crystal's structure and ground state.", "r²SCAN puts the magnetic metals Cr, Fe and Co too low in energy beside many of their compounds, so one that has been made can seem unstable, most of all where that element is among its competing phases.", "r²SCAN can give a metal moments that are too large, or that the real one lacks, and can choose the wrong order."], "values": {"anisotropy_constant_MJ_per_m3": 0.22, "anisotropy_energy_meV_per_magnetic_atom": 0.26, "easy_axis": "a", "hard_axis": "b", "direction_is_clear_of_the_k_point_error": true, "orbital_moments_μB": {"spins along a": {"Fe": 0.049, "Pt4": 0.017}, "spins along c": {"Fe": 0.055, "Pt4": 0.015}}}, "structure": {"cell": {"a": 3.984, "c": 11.905}, "sites": [["Zr", "2g", 0, 0, 0.3275], ["Fe", "1a", 0, 0, 0], ["Pt", "1c", 0.5, 0.5, 0], ["Pt", "2e", 0, 0.5, 0.5], ["Pt", "2h", 0.5, 0.5, 0.3307], ["Pt", "4i", 0, 0.5, 0.1607]], "relaxed_in": "r²SCAN", "starting_structure": "a calculated one from the Alexandria database"}, "ground_state": {"method": "r²SCAN", "program": "dft", "energy_above_hull_meV_per_atom": 3, "magnetic_order": "antiferromagnetic"}, "notes_on_the_results": {"notes": ["Spin–orbit coupling is added to the collinear state by second variation. In r²SCAN the spin moments within atomic spheres are Fe ±3.68; Pt4 ±0.06 and 0.00 μB.", "The easiest direction is a. Spins along c cost 0.257 meV per magnetic atom more, and along b, the hardest, 0.535. The barrier between the first two is K = 0.218 MJ/m³, to within about 0.025 from the k-points and how they are summed. The order has less symmetry than the crystal, and this is for the domain whose spins are reversed by the shortest step along b and kept by that along a.", "In meV per magnetic atom, the energy along c less that along a is made of +0.278 from spin–orbit coupling in second variation with smearing, −0.042 from removing the smearing and +0.021 from the dipolar fields between the atoms (without a sample's shape). Half the change in each element's spin–orbit energy is Zr −0.015, Fe −0.182, Pt +0.367. That splits what two elements cause together equally between them, and would add up to the first part if second order were exact. Here the shares add up to +0.170, which is far from it, so they are at best a rough guide to which element causes the anisotropy.", "Orbital moments are means over a site's atoms, projected on orthogonalised (Löwdin) atomic orbitals, in second variation, and positive where parallel to the atom's spin.", "The dipolar part is summed over the spin density of the run without spin–orbit coupling. It leaves out each atom's field on itself, taking an atom to be all the points that lie nearest to it.", "In its projected form, r²SCAN sees the spin density only along the direction that is being tested, so a tilt of the spins away from that direction has no exchange field.", "By the DFT code's own check, second variation's spin–orbit part may be off even in sign, through terms of higher order in the coupling or too coarse a k-mesh.", "The finest k-mesh has 1,200 points. The directions' energies are summed on it by tetrahedra, which have no smearing but converge more slowly with the k-mesh. The density, the spin and orbital moments and the elements' shares have a Gaussian smearing of 0.1 eV. The PAW data and the cutoff, of 627 eV, are the defaults of the DFT code."]}, "run_times": {"this_property": ["r²SCAN single point (24 atoms, 150 k-points, spin-polarised): 98 s on 16 vCPUs (Intel Xeon).", "NumPy and SciPy, dipolar sum over the spin density: 18 s on 16 vCPUs (Intel Xeon).", "r²SCAN single point with force-theorem magnetic anisotropy, continued from the converged state (24 atoms, 150 k-points, 1,200-point k-mesh for the non-self-consistent bands, spin-polarised): 18 min on 16 vCPUs (Intel Xeon).", "Together these used 5.4 vCPU-hours."]}}